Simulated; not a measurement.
{"formula": "CoIn2GeO6", "space_group": "R3", "property": "dielectric response", "method": {"name": "r²SCAN+U (U = 2.3 eV on Co) finite displacements for the vibrations and the Born charges, by forces and Berry phases, and HSE06 perturbation theory for the electronic permittivity, at 0 K, in its magnetic order and averaged over that order's domains", "program": "dft", "known_error": "In our tests of this method on magnetic insulators in which HSE06 gave a value, most of them with a U, the electronic permittivity was typically 5% from the measured one (12 crystals, whose mean errors reached 10%), and the static one typically 7% (15, many measured at room temperature, whose mean errors reached 21%)."}, "notes": ["The indices and the reflectance, at normal incidence, hold well below the gap and above the vibrations, and the polarisability is by Clausius and Mossotti's relation. A single permittivity is a mean over directions, and the single index and the reflectance follow from the mean electronic permittivity. The principal indices are listed lowest first, and the birefringence is their spread.", "Tensors have x along a and y in the plane of a and b, and a Born tensor is that of the atom at its site's listed position, with a row for each direction of the field. An element's sites are numbered in the structure's order.", "The listed frequencies are harmonic, at Γ and transverse, with each degenerate set given once. Stability away from Γ wasn't calculated.", "The static permittivity is for a cell that keeps its shape, so it leaves out any part from a piezoelectric strain.", "The remaining notes are on the crystal's structure and ground state.", "In our tests on oxides, the gap in r²SCAN with a U missed measured ones by 0.5 eV on average, and was about as often too wide as too narrow.", "r²SCAN+U can choose the wrong magnetic order, or give one to a crystal that really has none."], "caution": "Some of these results are doubtful; see the notes after them.", "structure": {"cell": {"a": 5.272, "c": 13.888}, "sites": [["Co", "3a", 0, 0, 0], ["In", "3a", 0, 0, 0.2189], ["In", "3a", 0, 0, 0.7239], ["Ge", "3a", 0, 0, 0.5113], ["O", "9b", 0.0212, 0.7274, 0.6026], ["O", "9b", 0.0478, 0.3387, 0.1101]], "relaxed_in": "r²SCAN+U (U = 2.3 eV on Co)", "starting_structure": "a calculated one from the Alexandria database"}, "values": {"static_permittivity": 12.8, "electronic_permittivity": 4.15, "ionic_permittivity": 8.64, "refractive_index": 2.04, "principal_refractive_indices": [1.997, 2.058, 2.058], "birefringence": 0.061, "reflectance_below_the_gap": 0.117, "electronic_polarisability_Å3_per_formula_unit": 13.6, "static_permittivity_tensor": [[11.2, 0, 0], [0, 11.2, 0], [0, 0, 15.9]], "electronic_permittivity_tensor": [[4.24, 0, 0], [0, 4.24, 0], [0, 0, 3.99]], "born_charges_e": [{"site": "Co", "mean": 2.3, "tensor": [[2.3, -0.01, 0], [0.01, 2.3, 0], [0, 0, 2.31]]}, {"site": "In1", "mean": 3.33, "tensor": [[3.48, -0.13, 0], [0.13, 3.48, 0], [0, 0, 3.04]]}, {"site": "In2", "mean": 3.42, "tensor": [[3.39, 0.02, 0], [-0.02, 3.39, 0], [0, 0, 3.49]]}, {"site": "Ge", "mean": 4.1, "tensor": [[4.14, 0.17, 0], [-0.17, 4.14, 0], [0, 0, 4.01]]}, {"site": "O1", "mean": -2.19, "tensor": [[-2.14, 0.2, -0.37], [0.24, -2.26, 0.01], [-0.43, -0.1, -2.17]]}, {"site": "O2", "mean": -2.2, "tensor": [[-2.09, -0.07, -0.38], [-0.07, -2.39, -0.3], [-0.48, -0.38, -2.12]]}], "infrared_active_frequencies_cm-1": [132, 181, 181, 210, 225, 257, 292, 337, 347, 402, 426, 453, 470, 527, 531, 617, 630, 659], "permittivity_that_each_adds": [0.31, 0.01, 0.01, 0.05, 2.33, 0.61, 0.16, 1.3, 0.88, 0.41, 0.0, 2.02, 0.3, 0.15, 0.09, 0.0, 0.01, 0.01], "other_optical_frequencies_cm-1": [], "highest_polar_longitudinal_frequency_cm-1": 672}, "ground_state": {"method": "r²SCAN+U", "program": "dft", "energy_above_hull_meV_per_atom": 40, "magnetic_order": "antiferromagnetic"}, "notes_on_the_results": {"notes": ["Perturbation theory here doesn't take r²SCAN with spin, so the electronic permittivity is HSE06's, on the same structure. The field's k-mesh was a little too coarse. So HSE06's response is corrected by half of the change that PBEsol+U shows from that mesh to a converged one, since HSE06's electronic permittivity changed by about that share in our tests. Uncorrected, the mean electronic permittivity is 4.11.", "Of the 8.64 that the ions add to the mean permittivity, 2.33 comes from the vibration at 225 cm⁻¹ (kinetic energy 43% O, 36% In and 15% Co), 2.02 from that at 453 cm⁻¹ (84% O and 11% Ge) and 1.30 from that at 337 cm⁻¹ (79% O and 20% Ge). The lowest vibration that adds 0.1 or more is at 132 cm⁻¹ (64% In, 19% Co and 12% Ge), and adds 0.31. The polar vibrations' mean frequency, weighted by what each adds and taken over inverse squares, is 281 cm⁻¹.", "The lowest optical vibration's kinetic energy is 64% In, 19% Co and 12% Ge, and the highest one's 99% O.", "A comparison in PBEsol, with a U of 3.32 eV on Co, on the crystal relaxed again, gave no result. One of its runs stopped before its end. That relaxation, and any run in PBEsol with phonons or Berry phases, count in this record's times, but not in its values."]}, "run_times": {"this_property": ["r²SCAN+U finite-difference Γ-point phonons with their ground state (20 atoms, 64 k-points, spin-polarised): 23 min on 16 vCPUs (Intel Xeon).", "r²SCAN+U single point with Berry-phase polarisation, 61 runs (20 atoms, 144 k-points, spin-polarised): 33 s to 1.8 min each on 16 vCPUs, summing to 65 min.", "HSE06 single point (20 atoms, 24 k-points, spin-polarised): 4.1 min on 16 vCPUs (Intel Xeon).", "HSE06 DFPT permittivity and Born charges with their ground state (20 atoms, 24 k-points, spin-polarised): 37 min on 32 vCPUs (Intel Xeon).", "PBEsol+U single point, 6 runs (20 atoms, spin-polarised): from 16 s (24 k-points, light settings) to 43 s (48 k-points) on 4 vCPUs (Intel Xeon), summing to 2.7 min.", "PBEsol+U single point, 2 runs (20 atoms, 168 k-points, spin-polarised): 36 s each on 16 vCPUs (Intel Xeon).", "PBEsol+U search for the lowest filling of the orbitals, 3 runs (20 atoms, 12 k-points, spin-polarised, light settings): 13 to 21 s each on 4 vCPUs (Intel Xeon), summing to 49 s.", "PBEsol+U single point with band energies, 4 runs (20 atoms, 168 k-points, spin-polarised): from 13 s (bands at 7 k-points) to 2.1 min (bands at 154 k-points) on 16 vCPUs, summing to 4.0 min.", "PBEsol+U DFPT permittivity and Born charges with their ground state (20 atoms, 24 k-points, spin-polarised): 3.4 min on 16 vCPUs (Intel Xeon).", "PBEsol+U DFPT permittivity and Born charges with their ground state (20 atoms, 96 k-points, 384-point k-mesh for the field's response in a reduced basis, spin-polarised): 10 min on 32 vCPUs (Intel Xeon).", "PBEsol+U relaxation (20 atoms, 48 k-points, spin-polarised, 6 steps): 22 s on 16 vCPUs (Intel Xeon).", "PBEsol+U DFPT Γ-point phonons, permittivity and Born charges with their ground state, unfinished (20 atoms, 96 k-points, spin-polarised): 1.9 h on 16 vCPUs (Intel Xeon).", "Together these used 83 vCPU-hours."]}}